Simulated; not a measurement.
{"series": "Responses to fields and strains: Al0.75Sc0.25N with n B on cation sites, in a cell of 48 formula units, as a film at +1% strain", "what_changes": "the number n", "about": "These values are gathered from the members' own records, and the series may have further members that aren't given here. A pair of members is compared in the methods that have both. The methods disagree on it if two put it in opposite orders, each by more than any stated margin, and it's otherwise too close to tell if one is within that margin. Signs are counted likewise. A percentage is null where the mean size is within the margin. Agreement between methods doesn't show that they're right.", "quantities": [{"quantity": "the wurtzite phase's static permittivity along c", "methods_and_checks": ["DFT, for one domain at 0 K, from structures that the learned potential PET-MAD proposed. Each functional has its own relaxations. Against measurements, the static permittivity of stress-free cells in r²SCAN+rVV10 had errors of −35 to +15% (9 values) in AlN and its alloys."], "members": [{"member": "n = 0 (Al36Sc12N48)", "r²SCAN+rVV10": 12.62, "r²SCAN": 12.62, "PBEsol": 13.58, "LDA": 13.38}, {"member": "n = 4 (Al32Sc12B4N48)", "r²SCAN+rVV10": 12.71, "r²SCAN": 12.71, "PBEsol": 13.7, "LDA": 13.5}], "agreement": {"margin": 0.05, "all methods": {"on_each_member's_sign": {"agree": 2, "disagree": 0}, "on_each_pair's_order": {"agree": 1, "disagree": 0}}, "r²SCAN against r²SCAN+rVV10": {"on_each_member's_sign": {"agree": 2, "disagree": 0}, "on_each_pair's_order": {"agree": 1, "disagree": 0}, "mean_difference": 0.0, "mean_absolute_difference_as_percent_of_the_mean_size": 0.0, "mean_absolute_difference_in_changes_between_members_as_percent_of_their_mean_size": 0.0}, "PBEsol against r²SCAN+rVV10": {"on_each_member's_sign": {"agree": 2, "disagree": 0}, "on_each_pair's_order": {"agree": 1, "disagree": 0}, "mean_difference": 0.975, "mean_absolute_difference_as_percent_of_the_mean_size": 7.7, "mean_absolute_difference_in_changes_between_members_as_percent_of_their_mean_size": 33.3}, "LDA against r²SCAN+rVV10": {"on_each_member's_sign": {"agree": 2, "disagree": 0}, "on_each_pair's_order": {"agree": 1, "disagree": 0}, "mean_difference": 0.775, "mean_absolute_difference_as_percent_of_the_mean_size": 6.1, "mean_absolute_difference_in_changes_between_members_as_percent_of_their_mean_size": 33.3}}}, {"quantity": "the wurtzite phase's e33, in C/m²", "methods_and_checks": ["DFT, for one domain at 0 K, from structures that the learned potential PET-MAD proposed. Each functional has its own relaxations. Against measurements, the constants e of stress-free cells in r²SCAN+rVV10 had errors of −13 to +24% (14 values) in AlN and its alloys."], "members": [{"member": "n = 0 (Al36Sc12N48)", "r²SCAN+rVV10": 2.56, "r²SCAN": 2.48, "PBEsol": 2.72, "LDA": 2.87}, {"member": "n = 4 (Al32Sc12B4N48)", "r²SCAN+rVV10": 2.55, "r²SCAN": 2.44, "PBEsol": 2.71, "LDA": 2.87}], "agreement": {"margin": 0.015, "all methods": {"on_each_member's_sign": {"agree": 2, "disagree": 0}, "on_each_pair's_order": {"agree": 0, "disagree": 0, "too_close_to_tell": 1}}, "r²SCAN against r²SCAN+rVV10": {"on_each_member's_sign": {"agree": 2, "disagree": 0}, "on_each_pair's_order": {"agree": 0, "disagree": 0, "too_close_to_tell": 1}, "mean_difference": -0.095, "mean_absolute_difference_as_percent_of_the_mean_size": 3.7, "mean_absolute_difference_in_changes_between_members_as_percent_of_their_mean_size": null}, "PBEsol against r²SCAN+rVV10": {"on_each_member's_sign": {"agree": 2, "disagree": 0}, "on_each_pair's_order": {"agree": 0, "disagree": 0, "too_close_to_tell": 1}, "mean_difference": 0.16, "mean_absolute_difference_as_percent_of_the_mean_size": 6.3, "mean_absolute_difference_in_changes_between_members_as_percent_of_their_mean_size": null}, "LDA against r²SCAN+rVV10": {"on_each_member's_sign": {"agree": 2, "disagree": 0}, "on_each_pair's_order": {"agree": 0, "disagree": 0, "too_close_to_tell": 1}, "mean_difference": 0.315, "mean_absolute_difference_as_percent_of_the_mean_size": 12.3, "mean_absolute_difference_in_changes_between_members_as_percent_of_their_mean_size": null}}}, {"quantity": "the wurtzite phase's d33 with its plane clamped, in pm/V", "methods_and_checks": ["DFT, for one domain at 0 K, from structures that the learned potential PET-MAD proposed. Each functional has its own relaxations. Against measurements, the constants d of stress-free cells in r²SCAN+rVV10 had errors of −22 to +28% (9 values) in AlN and its alloys."], "members": [{"member": "n = 0 (Al36Sc12N48)", "r²SCAN+rVV10": 11.45, "r²SCAN": 10.96, "PBEsol": 13.73, "LDA": 14.14}, {"member": "n = 4 (Al32Sc12B4N48)", "r²SCAN+rVV10": 11.54, "r²SCAN": 10.9, "PBEsol": 13.88, "LDA": 14.5}], "agreement": {"margin": 0.05, "all methods": {"on_each_member's_sign": {"agree": 2, "disagree": 0}, "on_each_pair's_order": {"agree": 0, "disagree": 1}}, "r²SCAN against r²SCAN+rVV10": {"on_each_member's_sign": {"agree": 2, "disagree": 0}, "on_each_pair's_order": {"agree": 0, "disagree": 1}, "mean_difference": -0.565, "mean_absolute_difference_as_percent_of_the_mean_size": 4.9, "mean_absolute_difference_in_changes_between_members_as_percent_of_their_mean_size": 166.7}, "PBEsol against r²SCAN+rVV10": {"on_each_member's_sign": {"agree": 2, "disagree": 0}, "on_each_pair's_order": {"agree": 1, "disagree": 0}, "mean_difference": 2.31, "mean_absolute_difference_as_percent_of_the_mean_size": 20.1, "mean_absolute_difference_in_changes_between_members_as_percent_of_their_mean_size": 66.7}, "LDA against r²SCAN+rVV10": {"on_each_member's_sign": {"agree": 2, "disagree": 0}, "on_each_pair's_order": {"agree": 1, "disagree": 0}, "mean_difference": 2.83, "mean_absolute_difference_as_percent_of_the_mean_size": 24.6, "mean_absolute_difference_in_changes_between_members_as_percent_of_their_mean_size": 300.0}}}, {"quantity": "the wurtzite phase's thickness coupling kt², in %", "methods_and_checks": ["DFT, for one domain at 0 K, from structures that the learned potential PET-MAD proposed. Each functional has its own relaxations. Against measurements, the coupling of stress-free cells in r²SCAN+rVV10 had errors of −4 to +94% (7 values) in AlN and its alloys."], "members": [{"member": "n = 0 (Al36Sc12N48)", "r²SCAN+rVV10": 20.8, "r²SCAN": 19.6, "PBEsol": 23.7, "LDA": 25.5}, {"member": "n = 4 (Al32Sc12B4N48)", "r²SCAN+rVV10": 20.7, "r²SCAN": 19.1, "PBEsol": 23.7, "LDA": 25.9}], "agreement": {"margin": 0.15, "all methods": {"on_each_member's_sign": {"agree": 2, "disagree": 0}, "on_each_pair's_order": {"agree": 0, "disagree": 1}}, "r²SCAN against r²SCAN+rVV10": {"on_each_member's_sign": {"agree": 2, "disagree": 0}, "on_each_pair's_order": {"agree": 0, "disagree": 0, "too_close_to_tell": 1}, "mean_difference": -1.4, "mean_absolute_difference_as_percent_of_the_mean_size": 6.7, "mean_absolute_difference_in_changes_between_members_as_percent_of_their_mean_size": null}, "PBEsol against r²SCAN+rVV10": {"on_each_member's_sign": {"agree": 2, "disagree": 0}, "on_each_pair's_order": {"agree": 0, "disagree": 0, "too_close_to_tell": 1}, "mean_difference": 2.95, "mean_absolute_difference_as_percent_of_the_mean_size": 14.2, "mean_absolute_difference_in_changes_between_members_as_percent_of_their_mean_size": null}, "LDA against r²SCAN+rVV10": {"on_each_member's_sign": {"agree": 2, "disagree": 0}, "on_each_pair's_order": {"agree": 0, "disagree": 0, "too_close_to_tell": 1}, "mean_difference": 4.95, "mean_absolute_difference_as_percent_of_the_mean_size": 23.9, "mean_absolute_difference_in_changes_between_members_as_percent_of_their_mean_size": null}}}, {"quantity": "the wurtzite phase's C33, in GPa", "methods_and_checks": ["DFT, for one domain at 0 K, from structures that the learned potential PET-MAD proposed. Each functional has its own relaxations. Against measurements, the stiffness of stress-free cells in r²SCAN+rVV10 had errors of −16 to +14% (19 values) in AlN and its alloys."], "members": [{"member": "n = 0 (Al36Sc12N48)", "r²SCAN+rVV10": 224.0, "r²SCAN": 226.0, "PBEsol": 198.0, "LDA": 203.0}, {"member": "n = 4 (Al32Sc12B4N48)", "r²SCAN+rVV10": 221.0, "r²SCAN": 224.0, "PBEsol": 195.0, "LDA": 198.0}], "agreement": {"margin": 1.5, "all methods": {"on_each_member's_sign": {"agree": 2, "disagree": 0}, "on_each_pair's_order": {"agree": 1, "disagree": 0}}, "r²SCAN against r²SCAN+rVV10": {"on_each_member's_sign": {"agree": 2, "disagree": 0}, "on_each_pair's_order": {"agree": 1, "disagree": 0}, "mean_difference": 2.5, "mean_absolute_difference_as_percent_of_the_mean_size": 1.1, "mean_absolute_difference_in_changes_between_members_as_percent_of_their_mean_size": 33.3}, "PBEsol against r²SCAN+rVV10": {"on_each_member's_sign": {"agree": 2, "disagree": 0}, "on_each_pair's_order": {"agree": 1, "disagree": 0}, "mean_difference": -26.0, "mean_absolute_difference_as_percent_of_the_mean_size": 11.7, "mean_absolute_difference_in_changes_between_members_as_percent_of_their_mean_size": 0.0}, "LDA against r²SCAN+rVV10": {"on_each_member's_sign": {"agree": 2, "disagree": 0}, "on_each_pair's_order": {"agree": 1, "disagree": 0}, "mean_difference": -22.0, "mean_absolute_difference_as_percent_of_the_mean_size": 9.9, "mean_absolute_difference_in_changes_between_members_as_percent_of_their_mean_size": 66.7}}}]}